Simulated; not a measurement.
{"formula": "Cu2PuI8", "space_group": "C2/m", "property": "magnetic ground state among collinear orders", "method": {"name": "r²SCAN+U+rVV10 (U = 3 eV on Cu)", "program": "dft", "known_error": "It can choose the wrong order, or give one to a crystal that really has none, and on three antiferromagnets of divalent Cu in our tests, r²SCAN with a U made the strongest coupling 1.3 to 1.9 times the measured one."}, "notes": ["The moments are spins alone, and a site's is that within a sphere whose radius is about 0.4 of its atom's shortest bond.", "A label such as I1 counts that element's sites, in the structure's order.", "The values with spin–orbit coupling rest on a further run, with no atom moved and the spins started along c. All the others leave it out. A small change in an actinide's spin doesn't show that the coupling matters little.", "A partly filled 5f shell has several states in r²SCAN, and a calculation can end in one that is up to 0.1 eV per atom above the lowest, with another gap and another ranking of the magnetic orders.", "The moments on plutonium are the spins alone, without the orbital moment, which opposes the spin and is usually as large or larger. The real moments on plutonium, and their order, may be quite different, or they may vanish. With five 5f electrons plutonium's real moment is about 1 μB at most, and with six it is zero, so a larger spin here doesn't mean a larger real moment.", "r²SCAN puts the filled 5f levels of plutonium too high and the empty ones too low, so the real gap may be much wider than r²SCAN's, as it was by 1.5 to 2 eV in our tests of three dioxides.", "The ground state's band edges weren't searched for again with spin–orbit coupling, so its gap with that may be too wide. The ground state's two gaps alone don't show whether spin–orbit coupling has inverted the bands."], "caution": "Some of these results are doubtful; see the notes after them.", "structure": {"cell": {"a": 11.656, "b": 11.376, "c": 6.695, "beta": 103.25}, "sites": [["Cu", "4i", 0.185, 0, 0.6817], ["Pu", "2a", 0, 0, 0], ["I", "4i", 0.2322, 0, 0.3247], ["I", "4i", 0.4241, 0, 0.8062], ["I", "8j", 0.1021, 0.1904, 0.7886]], "relaxed_in": "r²SCAN+U+rVV10 (U = 3 eV on Cu)", "starting_structure": "a calculated one from the Alexandria database"}, "values": {"magnetic_order": "antiferromagnetic", "kind_of_order_is_decided_in_this_method": true, "net_moment_μB_per_formula_unit": 0.0, "site_moments_μB": {"Cu": [0.04, -0.04], "Pu": [4.37, -4.37], "I1": [0.04, -0.04], "I3": [0.05, -0.05]}, "with_spin_orbit": {"sizes_of_spin_moments_μB": {"Pu": 4.19}}, "without_it_on_the_same_k_points": {"sizes_of_spin_moments_μB": {"Pu": 4.37}}, "list_of_orders": [{"order": "the ground state's order (spins opposed in none of the Pu–Pu pairs at 6.69 Å and all at 8.14 Å)", "energy_meV_per_magnetic_atom": -2.6}, {"order": "spins opposed in all of the Pu–Pu pairs at 6.69 Å and all at 8.14 Å", "energy_meV_per_magnetic_atom": -1.2}, {"order": "spins opposed in none of the Pu–Pu pairs at 6.69 Å and half at 8.14 Å", "energy_meV_per_magnetic_atom": -1.1}, {"order": "parallel spins", "energy_meV_per_magnetic_atom": 0}]}, "ground_state": {"method": "r²SCAN+U+rVV10", "program": "dft", "energy_above_hull_meV_per_atom": 44}, "notes_on_the_results": {"notes": ["By their coarse meshes of k-points, the list's energies can be several meV off.", "Spins are parallel out to 6.69 Å, and opposed in all of the Pu–Pu pairs at 8.14 Å and in all at 9.66 Å. The spins form alternating (010) layers, 5.7 Å apart. With its spins parallel, the net moment is 4.00 μB per formula unit, which counts the spin outside the spheres too.", "This is the lowest state found from ten collinear starts. The list's distances and energies, per Pu, are from rougher runs with fewer k-points, on the structure relaxed from parallel spins. With the full k-points, and relaxed only where that promised a gain, this state lies 2.6 meV per Pu below parallel spins. Relaxing this order promised next to no gain, so its structure is the one to which the parallel start relaxed. The list leaves out further states, from +0.6 up."]}}